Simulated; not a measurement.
{"material": "amorphous B₀.₅Ti₀.₅O₁.₅N₀.₁₇ on 4H-SiC", "family": "amorphous insulators on GaN and silicon carbide", "design": {"channel": "4H-SiC", "host": "B", "guest": "Ti", "share": 0.5, "nitrogen": 0.1}, "what": "one periodic stack of amorphous B₀.₅Ti₀.₅O₁.₅N₀.₁₇ and 4H-SiC(0001), with two interfaces", "formula": "Ti20B20C120H24N8O70Si120", "method": "Quenched from the melt with the learned potential PET-MAD, and partly relaxed in r²SCAN with the channel's inner planes held. The barriers use this stack's line-up, HSE06 edges for the channel, and dielectric-dependent PBE0 edges for the vibrating glass. The channel is two mirrored halves, whose backs are capped with hydrogen and face each other across a gap.", "check_against_measurements": {"summary": "Barriers for holes were compared with 18 photoemission values from three groups, mostly of simple oxides on GaN. A change of insulator within one group's values was 0.63 eV off, against 1.03 eV for predicting no change, but among the metal oxides alone it was hardly better than predicting no change. Barriers for electrons failed the same check (1.6 eV off, no better than no change), and oxynitrides, the interface's own dipole and the other properties are unchecked.", "properties": {"barrier for holes": {"bar": "missed, with an error in a change of 0.63 eV, where 0.5 was allowed and predicting no change gives 1.03", "least_change_taken_as_resolved": "0.65 eV"}}, "failed": {"barrier for electrons": "an error in a change of 1.63 eV, against a bar of 0.50 and 1.60 for predicting no change"}}, "known_limit": "Against 12 measured cases on GaN and SiC, ten of this method's conduction edges were within about 0.8 eV, as often high as low. MgO's was about 3 eV too low, and that of an oxide of Al and Ti 1.5 eV too high. So a change in the barrier for electrons between insulators was no better than predicting none.", "caveats": ["By our own rule, a cell is partly crystallised if its cations' strongest Bragg peak is over half a perfect crystal's. Glassy ones have 0.15 to 0.4 of it, and some lie between.", "The hybrid's gaps of these glasses can miss those of real films by about 2 eV either way. Silica's is 9.9 eV against a measured 8.9 (Afanas'ev and Stesmans, 2000), and MgO's barriers on GaN are 2.3 eV for holes and 0.1 for electrons, against a measured 1.2 and 2.8 (Supardan and colleagues, 2019)."], "quench_ps": 13.8, "partly_crystallised": false, "strongest_bragg_peak_of_the_cations": 0.164, "barriers_ev": {"electrons": -0.191, "holes": 2.129}, "r2scan_gap_at_one_k_point_ev": 1.817, "largest_force_left_ev_angstrom": 0.041, "structure_from_learned_potential": {"lattice_angstrom": [[9.228, 5.328, 0.0], [-9.228, 5.328, 0.0], [0.0, 0.0, 44.686]], "sites_fractional": [["Si", 0.0007, 0.5071, 0.6145], ["Si", 0.1672, 0.8395, 0.614], ["Si", 0.9952, 0.004, 0.6145], ["Si", 0.1621, 0.3359, 0.612], ["Si", 0.3343, 0.6716, 0.6118], ["Si", 0.334, 0.1727, 0.6141], ["Si", 0.4934, 0.4952, 0.6123], ["Si", 0.6558, 0.8305, 0.6125], ["Si", 0.4984, 0.0056, 0.6135], ["Si", 0.6633, 0.3334, 0.6127], ["Si", 0.8246, 0.6669, 0.6132], ["Si", 0.8242, 0.1696, 0.6148], ["C", 0.1664, 0.6716, 0.5996], ["C", 0.331, 0.0047, 0.5996], ["C", 0.1637, 0.1681, 0.5997], ["C", 0.3302, 0.5018, 0.5986], ["C", 0.4966, 0.8385, 0.5979], ["C", 0.4985, 0.334, 0.5982], ["C", 0.6595, 0.6656, 0.5987], ["C", 0.8273, 0.0012, 0.6008], ["C", 0.6633, 0.1687, 0.5982], ["C", 0.8318, 0.5028, 0.6001], ["C", 0.9963, 0.8356, 0.6009], ["C", 0.9943, 0.3357, 0.6002], ["Si", 0.1666, 0.6677, 0.5571], ["Si", 0.3331, 0.0009, 0.5573], ["Si", 0.1662, 0.1665, 0.5572], ["Si", 0.333, 0.5003, 0.5566], ["Si", 0.4996, 0.8347, 0.5565], ["Si", 0.4997, 0.333, 0.5566], ["Si", 0.6652, 0.6662, 0.5567], ["Si", 0.8323, 0.0005, 0.5576], ["Si", 0.6661, 0.1667, 0.5567], ["Si", 0.8332, 0.5003, 0.5573], ["Si", 0.9995, 0.8339, 0.5576], ["Si", 0.9984, 0.3337, 0.5574], ["C", 0.1667, 0.5, 0.5429], ["C", 0.3333, 0.8333, 0.5429], ["C", 0.1667, 1.0, 0.5429], ["C", 0.3333, 0.3333, 0.5429], ["C", 0.5, 0.6667, 0.5429], ["C", 0.5, 0.1667, 0.5429], ["C", 0.6667, 0.5, 0.5429], ["C", 0.8333, 0.8333, 0.5429], ["C", 0.6667, 1.0, 0.5429], ["C", 0.8333, 0.3333, 0.5429], ["C", 0.0, 0.6667, 0.5429], ["C", 0.0, 0.1667, 0.5429], ["Si", 0.1667, 0.5, 0.5006], ["Si", 0.3333, 0.8333, 0.5006], ["Si", 0.1667, 1.0, 0.5006], ["Si", 0.3333, 0.3333, 0.5006], ["Si", 0.5, 0.6667, 0.5006], ["Si", 0.5, 0.1667, 0.5006], ["Si", 0.6667, 0.5, 0.5006], ["Si", 0.8333, 0.8333, 0.5006], ["Si", 0.6667, 1.0, 0.5006], ["Si", 0.8333, 0.3333, 0.5006], ["Si", 0.0, 0.6667, 0.5006], ["Si", 0.0, 0.1667, 0.5006], ["C", 0.1667, 0.6667, 0.4865], ["C", 0.3333, 0.0, 0.4865], ["C", 0.1667, 0.1667, 0.4865], ["C", 0.3333, 0.5, 0.4865], ["C", 0.5, 0.8333, 0.4865], ["C", 0.5, 0.3333, 0.4865], ["C", 0.6667, 0.6667, 0.4865], ["C", 0.8333, 0.0, 0.4865], ["C", 0.6667, 0.1667, 0.4865], ["C", 0.8333, 0.5, 0.4865], ["C", 0.0, 0.8333, 0.4865], ["C", 0.0, 0.3333, 0.4865], ["Si", 0.1667, 0.6667, 0.4442], ["Si", 0.3333, 0.0, 0.4442], ["Si", 0.1667, 0.1667, 0.4442], ["Si", 0.3333, 0.5, 0.4442], ["Si", 0.5, 0.8333, 0.4442], ["Si", 0.5, 0.3333, 0.4442], ["Si", 0.6667, 0.6667, 0.4442], ["Si", 0.8333, 0.0, 0.4442], ["Si", 0.6667, 0.1667, 0.4442], ["Si", 0.8333, 0.5, 0.4442], ["Si", 0.0, 0.8333, 0.4442], ["Si", 0.0, 0.3333, 0.4442], ["C", 1.0, 0.5, 0.4303], ["C", 0.1667, 0.8333, 0.4303], ["C", 0.0, 0.0, 0.4303], ["C", 0.1667, 0.3333, 0.4303], ["C", 0.3333, 0.6667, 0.4303], ["C", 0.3333, 0.1667, 0.4303], ["C", 0.5, 0.5, 0.4303], ["C", 0.6667, 0.8333, 0.4303], ["C", 0.5, 1.0, 0.4303], ["C", 0.6667, 0.3333, 0.4303], ["C", 0.8333, 0.6667, 0.4303], ["C", 0.8333, 0.1667, 0.4303], ["Si", 1.0, 0.5, 0.3879], ["Si", 0.1667, 0.8333, 0.3879], ["Si", 0.0, 0.0, 0.3879], ["Si", 0.1667, 0.3333, 0.3879], ["Si", 0.3333, 0.6667, 0.3879], ["Si", 0.3333, 0.1667, 0.3879], ["Si", 0.5, 0.5, 0.3879], ["Si", 0.6667, 0.8333, 0.3879], ["Si", 0.5, 1.0, 0.3879], ["Si", 0.6667, 0.3333, 0.3879], ["Si", 0.8333, 0.6667, 0.3879], ["Si", 0.8333, 0.1667, 0.3879], ["C", 0.1667, 0.6667, 0.3738], ["C", 0.3333, 0.0, 0.3738], ["C", 0.1667, 0.1667, 0.3738], ["C", 0.3333, 0.5, 0.3738], ["C", 0.5, 0.8333, 0.3738], ["C", 0.5, 0.3333, 0.3738], ["C", 0.6667, 0.6667, 0.3738], ["C", 0.8333, 0.0, 0.3738], ["C", 0.6667, 0.1667, 0.3738], ["C", 0.8333, 0.5, 0.3738], ["C", 0.0, 0.8333, 0.3738], ["C", 0.0, 0.3333, 0.3738], ["H", 0.1667, 0.6667, 0.3498], ["H", 0.3333, 0.0, 0.3498], ["H", 0.1667, 0.1667, 0.3498], ["H", 0.3333, 0.5, 0.3498], ["H", 0.5, 0.8333, 0.3498], ["H", 0.5, 0.3333, 0.3498], ["H", 0.6667, 0.6667, 0.3498], ["H", 0.8333, 0.0, 0.3498], ["H", 0.6667, 0.1667, 0.3498], ["H", 0.8333, 0.5, 0.3498], ["H", 0.0, 0.8333, 0.3498], ["H", 0.0, 0.3333, 0.3498], ["Si", 0.0035, 0.5038, 0.9995], ["Si", 0.1619, 0.8326, 1.0], ["Si", 0.0043, 0.0006, 0.0036], ["Si", 0.162, 0.3269, 0.9996], ["Si", 0.3349, 0.6687, 0.0002], ["Si", 0.3336, 0.1683, 0.9996], ["Si", 0.5046, 0.5013, 0.0002], ["Si", 0.6682, 0.834, 0.9995], ["Si", 0.5017, 0.9989, 0.9995], ["Si", 0.6615, 0.3319, 0.9978], ["Si", 0.8382, 0.6752, 0.0001], ["Si", 0.8373, 0.1717, 0.0001], ["C", 0.1686, 0.6694, 0.0138], ["C", 0.3335, 0.9994, 0.0126], ["C", 0.1692, 0.1678, 0.0156], ["C", 0.3328, 0.4984, 0.0121], ["C", 0.502, 0.8337, 0.0145], ["C", 0.4999, 0.3337, 0.0143], ["C", 0.6694, 0.669, 0.0143], ["C", 0.8346, 0.0022, 0.0136], ["C", 0.6677, 0.1681, 0.0128], ["C", 0.8327, 0.5017, 0.0116], ["C", 0.0007, 0.8332, 0.0165], ["C", 0.0016, 0.3371, 0.0144], ["Si", 0.1671, 0.6673, 0.0562], ["Si", 0.3333, 0.9998, 0.0557], ["Si", 0.1676, 0.1673, 0.057], ["Si", 0.3331, 0.4995, 0.0557], ["Si", 0.5004, 0.8334, 0.0564], ["Si", 0.5, 0.3333, 0.0562], ["Si", 0.6673, 0.6672, 0.0564], ["Si", 0.8329, 0.0003, 0.0563], ["Si", 0.6667, 0.1671, 0.0557], ["Si", 0.8328, 0.5001, 0.0554], ["Si", 0.0, 0.8328, 0.0575], ["Si", 0.0004, 0.3342, 0.0564], ["C", 0.1667, 0.5, 0.0703], ["C", 0.3333, 0.8333, 0.0703], ["C", 0.1667, 1.0, 0.0703], ["C", 0.3333, 0.3333, 0.0703], ["C", 0.5, 0.6667, 0.0703], ["C", 0.5, 0.1667, 0.0703], ["C", 0.6667, 0.5, 0.0703], ["C", 0.8333, 0.8333, 0.0703], ["C", 0.6667, 1.0, 0.0703], ["C", 0.8333, 0.3333, 0.0703], ["C", 0.0, 0.6667, 0.0703], ["C", 0.0, 0.1667, 0.0703], ["Si", 0.1667, 0.5, 0.1127], ["Si", 0.3333, 0.8333, 0.1127], ["Si", 0.1667, 1.0, 0.1127], ["Si", 0.3333, 0.3333, 0.1127], ["Si", 0.5, 0.6667, 0.1127], ["Si", 0.5, 0.1667, 0.1127], ["Si", 0.6667, 0.5, 0.1127], ["Si", 0.8333, 0.8333, 0.1127], ["Si", 0.6667, 1.0, 0.1127], ["Si", 0.8333, 0.3333, 0.1127], ["Si", 0.0, 0.6667, 0.1127], ["Si", 0.0, 0.1667, 0.1127], ["C", 0.1667, 0.6667, 0.1268], ["C", 0.3333, 0.0, 0.1268], ["C", 0.1667, 0.1667, 0.1268], ["C", 0.3333, 0.5, 0.1268], ["C", 0.5, 0.8333, 0.1268], ["C", 0.5, 0.3333, 0.1268], ["C", 0.6667, 0.6667, 0.1268], ["C", 0.8333, 0.0, 0.1268], ["C", 0.6667, 0.1667, 0.1268], ["C", 0.8333, 0.5, 0.1268], ["C", 0.0, 0.8333, 0.1268], ["C", 0.0, 0.3333, 0.1268], ["Si", 0.1667, 0.6667, 0.169], ["Si", 0.3333, 0.0, 0.169], ["Si", 0.1667, 0.1667, 0.169], ["Si", 0.3333, 0.5, 0.169], ["Si", 0.5, 0.8333, 0.169], ["Si", 0.5, 0.3333, 0.169], ["Si", 0.6667, 0.6667, 0.169], ["Si", 0.8333, 0.0, 0.169], ["Si", 0.6667, 0.1667, 0.169], ["Si", 0.8333, 0.5, 0.169], ["Si", 0.0, 0.8333, 0.169], ["Si", 0.0, 0.3333, 0.169], ["C", 1.0, 0.5, 0.183], ["C", 0.1667, 0.8333, 0.183], ["C", 0.0, 0.0, 0.183], ["C", 0.1667, 0.3333, 0.183], ["C", 0.3333, 0.6667, 0.183], ["C", 0.3333, 0.1667, 0.183], ["C", 0.5, 0.5, 0.183], ["C", 0.6667, 0.8333, 0.183], ["C", 0.5, 1.0, 0.183], ["C", 0.6667, 0.3333, 0.183], ["C", 0.8333, 0.6667, 0.183], ["C", 0.8333, 0.1667, 0.183], ["Si", 1.0, 0.5, 0.2254], ["Si", 0.1667, 0.8333, 0.2254], ["Si", 0.0, 0.0, 0.2254], ["Si", 0.1667, 0.3333, 0.2254], ["Si", 0.3333, 0.6667, 0.2254], ["Si", 0.3333, 0.1667, 0.2254], ["Si", 0.5, 0.5, 0.2254], ["Si", 0.6667, 0.8333, 0.2254], ["Si", 0.5, 1.0, 0.2254], ["Si", 0.6667, 0.3333, 0.2254], ["Si", 0.8333, 0.6667, 0.2254], ["Si", 0.8333, 0.1667, 0.2254], ["C", 0.1667, 0.6667, 0.2395], ["C", 0.3333, 0.0, 0.2395], ["C", 0.1667, 0.1667, 0.2395], ["C", 0.3333, 0.5, 0.2395], ["C", 0.5, 0.8333, 0.2395], ["C", 0.5, 0.3333, 0.2395], ["C", 0.6667, 0.6667, 0.2395], ["C", 0.8333, 0.0, 0.2395], ["C", 0.6667, 0.1667, 0.2395], ["C", 0.8333, 0.5, 0.2395], ["C", 0.0, 0.8333, 0.2395], ["C", 0.0, 0.3333, 0.2395], ["H", 0.1667, 0.6667, 0.2634], ["H", 0.3333, 0.0, 0.2634], ["H", 0.1667, 0.1667, 0.2634], ["H", 0.3333, 0.5, 0.2634], ["H", 0.5, 0.8333, 0.2634], ["H", 0.5, 0.3333, 0.2634], ["H", 0.6667, 0.6667, 0.2634], ["H", 0.8333, 0.0, 0.2634], ["H", 0.6667, 0.1667, 0.2634], ["H", 0.8333, 0.5, 0.2634], ["H", 0.0, 0.8333, 0.2634], ["H", 0.0, 0.3333, 0.2634], ["O", 0.295, 0.9791, 0.8457], ["O", 0.3938, 0.3596, 0.6954], ["O", 0.7843, 0.5031, 0.7471], ["Ti", 0.1806, 0.721, 0.7465], ["B", 0.986, 0.8137, 0.8981], ["Ti", 0.4936, 0.8275, 0.9424], ["O", 0.9145, 0.8305, 0.7409], ["O", 0.2046, 0.5836, 0.7688], ["Ti", 0.661, 0.1893, 0.6753], ["O", 0.0196, 0.5341, 0.6509], ["O", 0.9848, 0.2039, 0.9181], ["O", 0.9786, 0.7333, 0.8302], ["B", 0.771, 0.3686, 0.7345], ["B", 0.8868, 0.5458, 0.7721], ["N", 0.8439, 0.4477, 0.7977], ["O", 0.3423, 0.6849, 0.9633], ["O", 0.4076, 0.8054, 0.7478], ["Ti", 0.38, 0.6116, 0.7654], ["O", 0.07, 0.7322, 0.8946], ["N", 0.3306, 0.1771, 0.9613], ["O", 0.6318, 0.4859, 0.9132], ["O", 0.0257, 0.9043, 0.8715], ["O", 0.4726, 0.4659, 0.6486], ["N", 0.6571, 0.8175, 0.9607], ["B", 0.1312, 0.3201, 0.6773], ["O", 0.0827, 0.5897, 0.7169], ["O", 0.171, 0.5224, 0.908], ["B", 0.9317, 0.2262, 0.8301], ["B", 0.844, 0.3226, 0.785], ["B", 0.3383, 0.4404, 0.7079], ["O", 0.6591, 0.3211, 0.6493], ["O", 0.988, 0.01, 0.6511], ["O", 0.7336, 0.8197, 0.8468], ["Ti", 0.6624, 0.6637, 0.9392], ["N", 0.1284, 0.2874, 0.9622], ["O", 0.858, 0.1856, 0.9633], ["B", 0.8134, 0.6682, 0.6785], ["Ti", 0.7469, 0.6717, 0.7377], ["B", 0.5851, 0.1471, 0.885], ["N", 0.1032, 0.1445, 0.7697], ["O", 0.6341, 0.3188, 0.9619], ["O", 0.7922, 0.6581, 0.6488], ["Ti", 0.8112, 0.554, 0.8283], ["Ti", 0.4912, 0.2942, 0.9325], ["B", 0.9879, 0.2302, 0.949], ["O", 0.4645, 0.9745, 0.8114], ["O", 0.8338, 0.963, 0.693], ["O", 0.9587, 0.1121, 0.8352], ["O", 0.0326, 0.905, 0.9235], ["O", 0.8264, 0.7048, 0.9019], ["N", 0.4547, 0.735, 0.8087], ["O", 0.0264, 0.1925, 0.6883], ["O", 0.5077, 0.1781, 0.9045], ["Ti", 0.094, 0.6732, 0.6809], ["Ti", 0.0598, 0.5857, 0.9247], ["O", 0.7398, 0.3344, 0.7061], ["O", 0.4008, 0.5262, 0.732], ["Ti", 0.9015, 0.2849, 0.8936], ["O", 0.8972, 0.4394, 0.9101], ["O", 0.8706, 0.8906, 0.7981], ["O", 0.62, 0.8066, 0.6485], ["O", 0.5029, 0.0192, 0.6501], ["Ti", 0.1427, 0.8004, 0.8538], ["Ti", 0.9179, 0.9225, 0.8401], ["O", 0.1623, 0.344, 0.648], ["B", 0.5284, 0.8951, 0.8043], ["Ti", 0.3586, 0.6318, 0.8942], ["Ti", 0.3004, 0.0261, 0.6795], ["B", 0.4896, 0.7541, 0.6627], ["O", 0.241, 0.7083, 0.8403], ["O", 0.121, 0.8208, 0.9637], ["O", 0.7556, 0.5023, 0.8671], ["O", 0.2082, 0.9155, 0.756], ["O", 0.859, 0.7182, 0.9627], ["Ti", 0.1044, 0.988, 0.7432], ["Ti", 0.8854, 0.0661, 0.7811], ["O", 0.0207, 0.5188, 0.9632], ["O", 0.4872, 0.7702, 0.6927], ["O", 0.6238, 0.695, 0.7641], ["O", 0.8279, 0.0379, 0.7431], ["B", 0.7396, 0.5594, 0.893], ["O", 0.7046, 0.6438, 0.6985], ["O", 0.3215, 0.2844, 0.9124], ["O", 0.2124, 0.4277, 0.6973], ["O", 0.6712, 0.045, 0.7071], ["O", 0.3555, 0.6849, 0.6486], ["O", 0.5064, 0.9821, 0.9628], ["O", 0.2983, 0.4065, 0.7851], ["O", 0.5493, 0.1087, 0.8555], ["B", 0.4046, 0.3388, 0.6652], ["O", 0.6815, 0.5924, 0.8127], ["O", 0.5328, 0.5107, 0.9637], ["O", 0.8037, 0.2924, 0.7549], ["O", 0.2665, 0.8349, 0.7017], ["O", 0.6681, 0.9481, 0.7951], ["B", 0.435, 0.0221, 0.8377], ["O", 0.9441, 0.3141, 0.8535], ["Ti", 0.1831, 0.1678, 0.9371], ["B", 0.204, 0.2793, 0.7775], ["B", 0.3505, 0.678, 0.8339], ["O", 0.7129, 0.1548, 0.894], ["O", 0.1768, 0.0402, 0.7055], ["B", 0.0119, 0.8581, 0.9538], ["O", 0.9453, 0.7012, 0.6897], ["O", 0.471, 0.0928, 0.7005], ["O", 0.5175, 0.6628, 0.9156], ["O", 0.1793, 0.8524, 0.651], ["O", 0.8022, 0.174, 0.6513], ["O", 0.3753, 0.5994, 0.8549], ["O", 0.0111, 0.6661, 0.7694], ["B", 0.9497, 0.0564, 0.6761], ["B", 0.7799, 0.0178, 0.7142], ["N", 0.892, 0.2347, 0.7998], ["Ti", 0.4633, 0.9038, 0.7124], ["Ti", 0.6627, 0.7553, 0.8057], ["O", 0.0202, 0.9868, 0.9675], ["O", 0.3989, 0.8106, 0.9048], ["N", 0.3448, 0.1929, 0.6528]]}, "structure_after_r2scan": {"lattice_angstrom": [[9.228, 5.328, 0.0], [-9.228, 5.328, 0.0], [0.0, 0.0, 44.686]], "sites_fractional": [["Si", 0.0017, 0.5043, 0.614], ["Si", 0.1683, 0.8364, 0.6135], ["Si", 0.9965, 0.001, 0.6143], ["Si", 0.1626, 0.3332, 0.6124], ["Si", 0.3351, 0.6685, 0.6117], ["Si", 0.3344, 0.169, 0.6136], ["Si", 0.4942, 0.4918, 0.6124], ["Si", 0.6572, 0.8276, 0.6123], ["Si", 0.4989, 0.0025, 0.6132], ["Si", 0.6649, 0.3306, 0.613], ["Si", 0.8263, 0.6644, 0.6132], ["Si", 0.8256, 0.1659, 0.6145], ["C", 0.1675, 0.669, 0.5994], ["C", 0.3318, 0.0016, 0.5993], ["C", 0.1644, 0.1662, 0.5997], ["C", 0.3307, 0.499, 0.5988], ["C", 0.4977, 0.8359, 0.598], ["C", 0.5002, 0.3316, 0.5982], ["C", 0.6608, 0.6629, 0.5989], ["C", 0.8285, 0.9983, 0.6007], ["C", 0.6643, 0.1661, 0.5983], ["C", 0.8326, 0.5004, 0.6001], ["C", 0.9974, 0.8332, 0.6008], ["C", 0.9953, 0.3332, 0.6002], ["Si", 0.1669, 0.6672, 0.557], ["Si", 0.3333, 0.0004, 0.5571], ["Si", 0.1664, 0.1663, 0.5572], ["Si", 0.333, 0.4998, 0.5567], ["Si", 0.4996, 0.8343, 0.5565], ["Si", 0.5002, 0.3327, 0.5566], ["Si", 0.6652, 0.6655, 0.5568], ["Si", 0.8323, 0.9999, 0.5576], ["Si", 0.6662, 0.1663, 0.5567], ["Si", 0.8331, 0.4997, 0.5573], ["Si", 0.9996, 0.8334, 0.5576], ["Si", 0.9985, 0.3332, 0.5574], ["C", 0.1667, 0.5, 0.5429], ["C", 0.3333, 0.8333, 0.5429], ["C", 0.1667, 1.0, 0.5429], ["C", 0.3333, 0.3333, 0.5429], ["C", 0.5, 0.6667, 0.5429], ["C", 0.5, 0.1667, 0.5429], ["C", 0.6667, 0.5, 0.5429], ["C", 0.8333, 0.8333, 0.5429], ["C", 0.6667, 1.0, 0.5429], ["C", 0.8333, 0.3333, 0.5429], ["C", 0.0, 0.6667, 0.5429], ["C", 0.0, 0.1667, 0.5429], ["Si", 0.1667, 0.5, 0.5006], ["Si", 0.3333, 0.8333, 0.5006], ["Si", 0.1667, 1.0, 0.5006], ["Si", 0.3333, 0.3333, 0.5006], ["Si", 0.5, 0.6667, 0.5006], ["Si", 0.5, 0.1667, 0.5006], ["Si", 0.6667, 0.5, 0.5006], ["Si", 0.8333, 0.8333, 0.5006], ["Si", 0.6667, 1.0, 0.5006], ["Si", 0.8333, 0.3333, 0.5006], ["Si", 0.0, 0.6667, 0.5006], ["Si", 0.0, 0.1667, 0.5006], ["C", 0.1667, 0.6667, 0.4865], ["C", 0.3333, 0.0, 0.4865], ["C", 0.1667, 0.1667, 0.4865], ["C", 0.3333, 0.5, 0.4865], ["C", 0.5, 0.8333, 0.4865], ["C", 0.5, 0.3333, 0.4865], ["C", 0.6667, 0.6667, 0.4865], ["C", 0.8333, 0.0, 0.4865], ["C", 0.6667, 0.1667, 0.4865], ["C", 0.8333, 0.5, 0.4865], ["C", 0.0, 0.8333, 0.4865], ["C", 0.0, 0.3333, 0.4865], ["Si", 0.1667, 0.6667, 0.4442], ["Si", 0.3333, 0.0, 0.4442], ["Si", 0.1667, 0.1667, 0.4442], ["Si", 0.3333, 0.5, 0.4442], ["Si", 0.5, 0.8333, 0.4442], ["Si", 0.5, 0.3333, 0.4442], ["Si", 0.6667, 0.6667, 0.4442], ["Si", 0.8333, 0.0, 0.4442], ["Si", 0.6667, 0.1667, 0.4442], ["Si", 0.8333, 0.5, 0.4442], ["Si", 0.0, 0.8333, 0.4442], ["Si", 0.0, 0.3333, 0.4442], ["C", 1.0, 0.5, 0.4303], ["C", 0.1667, 0.8333, 0.4303], ["C", 0.0, 0.0, 0.4303], ["C", 0.1667, 0.3333, 0.4303], ["C", 0.3333, 0.6667, 0.4303], ["C", 0.3333, 0.1667, 0.4303], ["C", 0.5, 0.5, 0.4303], ["C", 0.6667, 0.8333, 0.4303], ["C", 0.5, 1.0, 0.4303], ["C", 0.6667, 0.3333, 0.4303], ["C", 0.8333, 0.6667, 0.4303], ["C", 0.8333, 0.1667, 0.4303], ["Si", 1.0, 0.5, 0.3879], ["Si", 0.1667, 0.8333, 0.3879], ["Si", 0.0, 0.0, 0.3879], ["Si", 0.1667, 0.3333, 0.3879], ["Si", 0.3333, 0.6667, 0.3879], ["Si", 0.3333, 0.1667, 0.3879], ["Si", 0.5, 0.5, 0.3879], ["Si", 0.6667, 0.8333, 0.3879], ["Si", 0.5, 1.0, 0.3879], ["Si", 0.6667, 0.3333, 0.3879], ["Si", 0.8333, 0.6667, 0.3879], ["Si", 0.8333, 0.1667, 0.3879], ["C", 0.1667, 0.6667, 0.3738], ["C", 0.3333, 0.0, 0.3738], ["C", 0.1667, 0.1667, 0.3738], ["C", 0.3333, 0.5, 0.3738], ["C", 0.5, 0.8333, 0.3738], ["C", 0.5, 0.3333, 0.3738], ["C", 0.6667, 0.6667, 0.3738], ["C", 0.8333, 0.0, 0.3738], ["C", 0.6667, 0.1667, 0.3738], ["C", 0.8333, 0.5, 0.3738], ["C", 0.0, 0.8333, 0.3738], ["C", 0.0, 0.3333, 0.3738], ["H", 0.1667, 0.6667, 0.3498], ["H", 0.3333, 0.0, 0.3498], ["H", 0.1667, 0.1667, 0.3498], ["H", 0.3333, 0.5, 0.3498], ["H", 0.5, 0.8333, 0.3498], ["H", 0.5, 0.3333, 0.3498], ["H", 0.6667, 0.6667, 0.3498], ["H", 0.8333, 0.0, 0.3498], ["H", 0.6667, 0.1667, 0.3498], ["H", 0.8333, 0.5, 0.3498], ["H", 0.0, 0.8333, 0.3498], ["H", 0.0, 0.3333, 0.3498], ["Si", 0.0043, 0.5022, 0.9994], ["Si", 0.1636, 0.8318, 0.0006], ["Si", 0.0052, 0.999, 0.0029], ["Si", 0.1636, 0.3261, 0.9996], ["Si", 0.3366, 0.6685, 0.9998], ["Si", 0.3349, 0.1668, 0.0001], ["Si", 0.5058, 0.5, 0.0004], ["Si", 0.6691, 0.8323, 0.9995], ["Si", 0.5029, 0.9976, 0.9995], ["Si", 0.6627, 0.33, 0.9981], ["Si", 0.8394, 0.6733, 0.0005], ["Si", 0.8381, 0.1698, 0.0001], ["C", 0.1696, 0.6677, 0.0137], ["C", 0.3352, 0.9985, 0.0129], ["C", 0.1697, 0.1662, 0.0155], ["C", 0.3343, 0.4981, 0.0119], ["C", 0.5029, 0.8327, 0.0145], ["C", 0.5012, 0.3328, 0.0145], ["C", 0.6703, 0.6677, 0.0144], ["C", 0.836, 0.001, 0.0134], ["C", 0.6689, 0.1666, 0.0128], ["C", 0.8339, 0.5002, 0.0117], ["C", 0.0015, 0.8327, 0.0166], ["C", 0.0023, 0.3358, 0.0143], ["Si", 0.1673, 0.6669, 0.0561], ["Si", 0.3336, 0.9996, 0.0558], ["Si", 0.1675, 0.1668, 0.0569], ["Si", 0.3332, 0.4993, 0.0556], ["Si", 0.5005, 0.8332, 0.0564], ["Si", 0.5001, 0.3331, 0.0563], ["Si", 0.6674, 0.667, 0.0565], ["Si", 0.8332, 0.9999, 0.0562], ["Si", 0.6669, 0.1667, 0.0557], ["Si", 0.833, 0.4998, 0.0554], ["Si", 0.0, 0.8329, 0.0575], ["Si", 0.0005, 0.334, 0.0563], ["C", 0.1667, 0.5, 0.0703], ["C", 0.3333, 0.8333, 0.0703], ["C", 0.1667, 1.0, 0.0703], ["C", 0.3333, 0.3333, 0.0703], ["C", 0.5, 0.6667, 0.0703], ["C", 0.5, 0.1667, 0.0703], ["C", 0.6667, 0.5, 0.0703], ["C", 0.8333, 0.8333, 0.0703], ["C", 0.6667, 1.0, 0.0703], ["C", 0.8333, 0.3333, 0.0703], ["C", 0.0, 0.6667, 0.0703], ["C", 0.0, 0.1667, 0.0703], ["Si", 0.1667, 0.5, 0.1127], ["Si", 0.3333, 0.8333, 0.1127], ["Si", 0.1667, 1.0, 0.1127], ["Si", 0.3333, 0.3333, 0.1127], ["Si", 0.5, 0.6667, 0.1127], ["Si", 0.5, 0.1667, 0.1127], ["Si", 0.6667, 0.5, 0.1127], ["Si", 0.8333, 0.8333, 0.1127], ["Si", 0.6667, 1.0, 0.1127], ["Si", 0.8333, 0.3333, 0.1127], ["Si", 0.0, 0.6667, 0.1127], ["Si", 0.0, 0.1667, 0.1127], ["C", 0.1667, 0.6667, 0.1268], ["C", 0.3333, 0.0, 0.1268], ["C", 0.1667, 0.1667, 0.1268], ["C", 0.3333, 0.5, 0.1268], ["C", 0.5, 0.8333, 0.1268], ["C", 0.5, 0.3333, 0.1268], ["C", 0.6667, 0.6667, 0.1268], ["C", 0.8333, 0.0, 0.1268], ["C", 0.6667, 0.1667, 0.1268], ["C", 0.8333, 0.5, 0.1268], ["C", 0.0, 0.8333, 0.1268], ["C", 0.0, 0.3333, 0.1268], ["Si", 0.1667, 0.6667, 0.169], ["Si", 0.3333, 0.0, 0.169], ["Si", 0.1667, 0.1667, 0.169], ["Si", 0.3333, 0.5, 0.169], ["Si", 0.5, 0.8333, 0.169], ["Si", 0.5, 0.3333, 0.169], ["Si", 0.6667, 0.6667, 0.169], ["Si", 0.8333, 0.0, 0.169], ["Si", 0.6667, 0.1667, 0.169], ["Si", 0.8333, 0.5, 0.169], ["Si", 0.0, 0.8333, 0.169], ["Si", 0.0, 0.3333, 0.169], ["C", 1.0, 0.5, 0.183], ["C", 0.1667, 0.8333, 0.183], ["C", 0.0, 0.0, 0.183], ["C", 0.1667, 0.3333, 0.183], ["C", 0.3333, 0.6667, 0.183], ["C", 0.3333, 0.1667, 0.183], ["C", 0.5, 0.5, 0.183], ["C", 0.6667, 0.8333, 0.183], ["C", 0.5, 1.0, 0.183], ["C", 0.6667, 0.3333, 0.183], ["C", 0.8333, 0.6667, 0.183], ["C", 0.8333, 0.1667, 0.183], ["Si", 1.0, 0.5, 0.2254], ["Si", 0.1667, 0.8333, 0.2254], ["Si", 0.0, 0.0, 0.2254], ["Si", 0.1667, 0.3333, 0.2254], ["Si", 0.3333, 0.6667, 0.2254], ["Si", 0.3333, 0.1667, 0.2254], ["Si", 0.5, 0.5, 0.2254], ["Si", 0.6667, 0.8333, 0.2254], ["Si", 0.5, 1.0, 0.2254], ["Si", 0.6667, 0.3333, 0.2254], ["Si", 0.8333, 0.6667, 0.2254], ["Si", 0.8333, 0.1667, 0.2254], ["C", 0.1667, 0.6667, 0.2395], ["C", 0.3333, 0.0, 0.2395], ["C", 0.1667, 0.1667, 0.2395], ["C", 0.3333, 0.5, 0.2395], ["C", 0.5, 0.8333, 0.2395], ["C", 0.5, 0.3333, 0.2395], ["C", 0.6667, 0.6667, 0.2395], ["C", 0.8333, 0.0, 0.2395], ["C", 0.6667, 0.1667, 0.2395], ["C", 0.8333, 0.5, 0.2395], ["C", 0.0, 0.8333, 0.2395], ["C", 0.0, 0.3333, 0.2395], ["H", 0.1667, 0.6667, 0.2634], ["H", 0.3333, 0.0, 0.2634], ["H", 0.1667, 0.1667, 0.2634], ["H", 0.3333, 0.5, 0.2634], ["H", 0.5, 0.8333, 0.2634], ["H", 0.5, 0.3333, 0.2634], ["H", 0.6667, 0.6667, 0.2634], ["H", 0.8333, 0.0, 0.2634], ["H", 0.6667, 0.1667, 0.2634], ["H", 0.8333, 0.5, 0.2634], ["H", 0.0, 0.8333, 0.2634], ["H", 0.0, 0.3333, 0.2634], ["O", 0.2929, 0.9502, 0.8457], ["O", 0.403, 0.3473, 0.6952], ["O", 0.7951, 0.4845, 0.748], ["Ti", 0.1864, 0.7019, 0.7463], ["B", 0.9888, 0.7933, 0.8987], ["Ti", 0.5005, 0.8304, 0.9421], ["O", 0.9199, 0.8072, 0.7411], ["O", 0.2068, 0.5562, 0.7667], ["Ti", 0.6661, 0.1815, 0.675], ["O", 0.0219, 0.5298, 0.6505], ["O", 0.9834, 0.1762, 0.9194], ["O", 0.9804, 0.7047, 0.8305], ["B", 0.7886, 0.3549, 0.7346], ["B", 0.8968, 0.5245, 0.7733], ["N", 0.8536, 0.4248, 0.7986], ["O", 0.3487, 0.6865, 0.9629], ["O", 0.4113, 0.7858, 0.7479], ["Ti", 0.384, 0.5908, 0.765], ["O", 0.0701, 0.7052, 0.8957], ["N", 0.3333, 0.1754, 0.9617], ["O", 0.6323, 0.4714, 0.9136], ["O", 0.0313, 0.8777, 0.8713], ["O", 0.4724, 0.4579, 0.6486], ["N", 0.6579, 0.8134, 0.9606], ["B", 0.1372, 0.3119, 0.6778], ["O", 0.0887, 0.5817, 0.7159], ["O", 0.1874, 0.5124, 0.9099], ["B", 0.9243, 0.188, 0.8305], ["B", 0.857, 0.3027, 0.7853], ["B", 0.3506, 0.4303, 0.7077], ["O", 0.6624, 0.3152, 0.6497], ["O", 0.9929, 0.0047, 0.6509], ["O", 0.7399, 0.7924, 0.8473], ["Ti", 0.6668, 0.6584, 0.9401], ["N", 0.1297, 0.2838, 0.9621], ["O", 0.8587, 0.1803, 0.9632], ["B", 0.8216, 0.6617, 0.6784], ["Ti", 0.7527, 0.6483, 0.7383], ["B", 0.5691, 0.1049, 0.8891], ["N", 0.1048, 0.1176, 0.7695], ["O", 0.6358, 0.3137, 0.9621], ["O", 0.7957, 0.6539, 0.6489], ["Ti", 0.8126, 0.5253, 0.8293], ["Ti", 0.4944, 0.2837, 0.9327], ["B", 0.9885, 0.2182, 0.9497], ["O", 0.4711, 0.9488, 0.8133], ["O", 0.8428, 0.9521, 0.6936], ["O", 0.9615, 0.0801, 0.8335], ["O", 0.0351, 0.8895, 0.923], ["O", 0.8307, 0.6866, 0.9024], ["N", 0.4555, 0.7077, 0.8085], ["O", 0.0334, 0.1835, 0.689], ["O", 0.5012, 0.1564, 0.9062], ["Ti", 0.1025, 0.6695, 0.6797], ["Ti", 0.0563, 0.5543, 0.9234], ["O", 0.7529, 0.321, 0.7063], ["O", 0.4193, 0.519, 0.731], ["Ti", 0.8741, 0.2282, 0.8956], ["O", 0.8976, 0.3977, 0.909], ["O", 0.8733, 0.8581, 0.798], ["O", 0.6208, 0.8018, 0.6483], ["O", 0.5017, 0.0141, 0.6501], ["Ti", 0.1438, 0.7714, 0.8544], ["Ti", 0.9222, 0.8911, 0.8394], ["O", 0.1604, 0.3384, 0.6484], ["B", 0.5323, 0.8677, 0.8052], ["Ti", 0.3707, 0.6245, 0.8944], ["Ti", 0.313, 0.0194, 0.6784], ["B", 0.4908, 0.7473, 0.6625], ["O", 0.2424, 0.6802, 0.8408], ["O", 0.1248, 0.8209, 0.9647], ["O", 0.7611, 0.482, 0.8684], ["O", 0.2131, 0.8949, 0.7549], ["O", 0.8594, 0.7142, 0.9631], ["Ti", 0.1089, 0.9675, 0.7421], ["Ti", 0.8902, 0.0386, 0.7818], ["O", 0.0195, 0.5134, 0.9627], ["O", 0.4904, 0.7593, 0.6928], ["O", 0.6318, 0.6738, 0.7649], ["O", 0.8251, 0.0102, 0.7443], ["B", 0.7416, 0.5417, 0.8937], ["O", 0.7125, 0.627, 0.6992], ["O", 0.3263, 0.2783, 0.9126], ["O", 0.2239, 0.4176, 0.6978], ["O", 0.6779, 0.0318, 0.7078], ["O", 0.3562, 0.6811, 0.6487], ["O", 0.5089, 0.9813, 0.9628], ["O", 0.3034, 0.3821, 0.7829], ["O", 0.5425, 0.068, 0.8593], ["B", 0.4102, 0.3294, 0.6648], ["O", 0.6841, 0.5626, 0.8126], ["O", 0.5358, 0.5077, 0.9639], ["O", 0.8284, 0.2819, 0.7544], ["O", 0.2778, 0.8257, 0.7004], ["O", 0.6726, 0.9196, 0.7967], ["B", 0.4345, 0.9896, 0.8396], ["O", 0.9144, 0.2549, 0.8556], ["Ti", 0.1877, 0.1653, 0.9373], ["B", 0.2067, 0.254, 0.7765], ["B", 0.3543, 0.6521, 0.8341], ["O", 0.6858, 0.0958, 0.9006], ["O", 0.1838, 0.0249, 0.7049], ["B", 0.0165, 0.8534, 0.9537], ["O", 0.9566, 0.7013, 0.6888], ["O", 0.4794, 0.0844, 0.701], ["O", 0.5312, 0.6596, 0.9147], ["O", 0.1855, 0.8474, 0.6505], ["O", 0.8036, 0.1644, 0.6511], ["O", 0.3831, 0.5788, 0.8554], ["O", 0.0208, 0.6447, 0.7706], ["B", 0.9565, 0.0478, 0.6765], ["B", 0.7838, 0.0008, 0.715], ["N", 0.8981, 0.2096, 0.8], ["Ti", 0.47, 0.8927, 0.7131], ["Ti", 0.6643, 0.7251, 0.8061], ["O", 0.0216, 0.9833, 0.9665], ["O", 0.4054, 0.8026, 0.9037], ["N", 0.3492, 0.1845, 0.6523]]}, "definitions": "The barrier for holes is the channel's valence edge less the insulator's, and that for electrons is the insulator's conduction edge less the channel's. By our own rule, the glass's valence edge passes over one filled level for every 20 anions, which in oxides usually puts it 0.2 to 0.7 eV under the highest, and with nitrogen can put it further. Its conduction edge passes over up to as many empty levels that are spread over fewer than ten atoms.", "run_times": ["r²SCAN and HSE06 on the channel's crystal (8 atoms): 8 s on 16 vCPUs (Intel Xeon).", "melt, quench and vibrations of the glass with PET-MAD, 6 runs (117 atoms): 2,244 to 2,780 s each on 4 vCPUs (AMD EPYC).", "r²SCAN relaxation of the glass in the DFT code, 6 runs (117 atoms): 202 to 978 s each on 16 vCPUs (AMD EPYC, Intel Xeon).", "levels of the glass in the DFT code, once with HSE06 and twice with dielectric-dependent PBE0, 6 runs (117 atoms): 269 to 354 s each on 16 vCPUs (AMD EPYC).", "melt and quench of the insulator on the channel with PET-MAD, 10 runs (286 atoms): 1,189 to 1,949 s each on 16 vCPUs (AMD EPYC).", "r²SCAN relaxation of the stack in the DFT code, 10 runs (382 atoms): 259 to 404 s each on 16 vCPUs (AMD EPYC, Intel Xeon)."]}